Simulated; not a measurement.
{"compound": "Ir(C10H16)(C5Me5)", "formula": "C20H31Ir", "g_per_mol": 463.7, "ligands_with_charges_guessed_from_their_bond_lengths": {"C10H16": "CC1=C(C)C(C)C(C)=C1C, bound by 4 C in the start", "C5Me5": "Cc1c(C)c(C)[c-](C)c1C, bound by 5 C in the start"}, "crystal": "This packing is hypothetical. The start is the measured structure of Rh(C10H16)(C5Me5) (at 103 K, Thomas Cadenbach et al., 2005, Journal of the American Chemical Society; COD 4100992), with its Rh replaced by Ir. A real crystal of the compound, if there is one, may pack or join in another way, which would probably make it less volatile. As it's used here, it's in Pbca and is made of molecules, with 8 C20H31Ir in a primitive cell.", "method": "Plane-wave PAW DFT in VASP 6.6.1, at 520 eV, without spin–orbit coupling. rev-vdW-DF2 relaxed the crystal, with its cell and in its starting symmetry unless a mode at Γ proved clearly unstable, and the free molecule. r²SCAN-D4, r²SCAN+rVV10 and, in all but the dearest crystals, PBE0-D4 are single points on those structures. The compound is taken to stay this crystal and to evaporate whole: melting, other crystal forms, the loss of a ligand and decomposition weren't calculated, so a value doesn't show that it can be sublimed. Each molecule is in a cube that keeps it over 9 Å from its images, with a dipole correction. The crystal's k-mesh is 2×1×1 for its energies, in a primitive cell of 10.5×14.9×23.5 Å, and repeats over at least 10.5 Å for its relaxation. PBE0's exact exchange is cut off at 7 Å in both phases. No larger or smaller molecule was tried in the vapour. Its vibrations weren't calculated, so it has no vapour pressure, and the crystal's stability is untested.", "known_errors": ["In a check against measurements, rev-vdW-DF2 met our marks for enthalpies and temperatures, but missed our mark for changes between like compounds. They're mostly halides, carbonyls, cyclopentadienyls and β-diketonates, with no amide or alkoxide. Some vibrations, single points and gases' shapes were redone after its first scores.", "On 69 measured crystals the enthalpy's mean error was 13% in rev-vdW-DF2, 13% in r²SCAN-D4, 19% in r²SCAN+rVV10 and 11% in PBE0-D4, with biases of +8%, +3%, +17% and +3%. Part of that is the measurements', as two of one compound differ by 13% on average, in the 39 that have several. In rev-vdW-DF2 the change between 92 like pairs was off by 14 kJ/mol (81% of its mean size), with the right sign in 40 of the 53 changes of 10 kJ/mol or more.", "On 29, the kelvins at which a measured pressure is reached were off by 8%, 12%, 8% and 12%, in that order of methods, and the pressures by a mean 1.0, 1.6, 1.0 and 1.7 powers of ten. For the 16 metal-organics, hypothetical packings included, log10 of the calculated pressure over the measured one averaged +1.2, +1.9, +0.1 and +2.4, and 9 M(acac)3's entropies of sublimation were 12 to 20% too high, which r²SCAN+rVV10's high enthalpies offset.", "Hypothetical packings were off by 24% in 25 enthalpies and 15% in 6 temperatures, in rev-vdW-DF2. The worst temperature, ZrBr4's, was off by -44%.", "A second DFT program, our DFT code, repeated 44 early crystals' static energies on the same structures. It differed by a mean 1.5% in r²SCAN+rVV10, but was always lower in rev-vdW-DF2: by 4 to 7% for compounds with carbon, and by up to 18% for halides.", "In small crystals, 680 eV (six tested) or finer grids (five) moved the static energies by 0.6% at most. Another 3 Å on the least vacuum and the mesh's least repeat (eleven) moved them by up to 0.3%, or 2% in SbI3. A larger cell for the vibrations moved six crystals' entropies by up to 1.6%, and their lowest optical modes by up to 7%, but in 39 whose first cell had forces of over 0.04 eV/Å it moved the entropy by up to 6%, and in 17 of those a low mode by 10 to 58%. ", "For a random 30 early molecules of over 35 atoms, a longer search of the gas's shapes, from another seed, gained at most 0.6 kJ/mol (0.3% of the static energy). "], "spin": {"net_unpaired_electrons": "0", "about": "No other spin of the crystal's own molecule was calculated."}, "sublimation": [{"change": "Ir(C10H16)(C5Me5), crystal → Ir(C10H16)(C5Me5), gas", "static_energy_kJ_per_mol": {"rev-vdW-DF2": 107.0, "r²SCAN-D4": 94.9, "r²SCAN+rVV10": 110.2, "PBE0-D4": 92.0, "range": "18.2 kJ/mol, 18% of their mean size"}, "enthalpy_at_298_K_kJ_per_mol_guessed_as_2RT_less": {"rev-vdW-DF2": 102.0, "r²SCAN-D4": 89.9, "r²SCAN+rVV10": 105.3, "PBE0-D4": 87.1, "range": "18.2 kJ/mol, 19% of their mean size"}}], "parts_of_the_first_static_energy_kJ_per_mol": {"parting_the_rigid_molecules_in_rev-vdW-DF2": 109.7, "their_relaxing_in_the_gas_in_rev-vdW-DF2": -2.7, "the_D4_term_of_r²SCAN-D4": 69.7, "the_D4_term_of_PBE0-D4": 107.1}, "in_rev-vdW-DF2": {"mean_bonds_Å": {"relaxed_crystal": {"Ir–C": 2.195}, "gas": {"Ir–C": 2.197}}, "crystal": {"density_g_per_cm3": 1.678, "short_contacts_between_molecules_Å": {"H···H": 2.17, "C···H": 2.79, "C···C": 3.67}, "space_group": "Pbca", "hall_symbol": "-P 2ac 2ab", "cell_Å_and_degrees": [10.51, 14.855, 23.506, 90.0, 90.0, 90.0], "fractional_sites": "Ir 0.0980 0.3379 0.1290; C 0.3204 0.4366 0.9954; C 0.3587 0.4560 0.1376; C 0.0257 0.3528 0.9942; C 0.3723 0.2427 0.1345; C 0.1627 0.1752 0.0424; C 0.1312 0.2276 0.2522; C 0.9137 0.1610 0.1667; C 0.1346 0.4422 0.2511; C 0.7839 0.3358 0.1116; C 0.9162 0.5109 0.1659; C 0.2231 0.4293 0.0440; C 0.2742 0.3982 0.1015; C 0.1277 0.3523 0.0388; C 0.2828 0.3000 0.1008; C 0.1883 0.2702 0.0600; C 0.0463 0.2864 0.2172; C 0.9496 0.2567 0.1782; C 0.0502 0.3838 0.2156; C 0.8936 0.3356 0.1522; C 0.9536 0.4151 0.1762; H 0.2740 0.4547 0.9548; H 0.3686 0.3712 0.9894; H 0.3934 0.4880 0.0042; H 0.4500 0.4707 0.1159; H 0.3810 0.4237 0.1786; H 0.3132 0.5214 0.1471; H 0.0670 0.3523 0.9508; H 0.9618 0.2942 0.9976; H 0.9666 0.4140 0.9975; H 0.4672 0.2400 0.1142; H 0.3373 0.1730 0.1383; H 0.3853 0.2695 0.1779; H 0.2279 0.1539 0.0082; H 0.0649 0.1673 0.0265; H 0.1751 0.1281 0.0781; H 0.0907 0.2136 0.2946; H 0.2248 0.2593 0.2588; H 0.1473 0.1621 0.2312; H 0.8391 0.1374 0.1962; H 0.9960 0.1158 0.1716; H 0.8771 0.1524 0.1231; H 0.0903 0.4583 0.2925; H 0.1548 0.5065 0.2295; H 0.2263 0.4091 0.2599; H 0.6920 0.3404 0.1344; H 0.7816 0.2740 0.0856; H 0.7891 0.3935 0.0823; H 0.8424 0.5337 0.1962; H 0.8781 0.5203 0.1226; H 0.9983 0.5564 0.1705; H 0.1722 0.4941 0.0490"}, "gas": {"Ir(C10H16)(C5Me5)": {"search": "The learned potential OrbMol-v2 relaxed 24 shaken starts, with any groups turned, and no other isomer tried. DFT relaxed the shape that it has in the crystal's start, and the potential's lowest. The first ended lower, by 2.3 kJ/mol. One ring was then turned halfway to its next atom and it was relaxed again, which gained under 0.3 kJ/mol, if anything.", "ligand_atoms_at_bonding_distance": "Ir has 9 C", "dipole_D": 1.23, "structure_Å": "Ir -0.058 0.001 -0.010; C 3.810 0.264 1.562; C 1.510 -2.166 1.860; C 1.857 2.634 0.203; C 1.795 -2.305 -1.330; C 2.016 0.748 -2.383; C -2.157 -2.109 -1.651; C -1.939 0.906 -2.691; C -2.156 -2.051 1.549; C -1.804 2.825 -0.134; C -2.023 1.007 2.493; C 2.282 0.320 1.406; C 1.605 -0.972 0.958; C 1.758 1.139 0.229; C 1.719 -1.065 -0.497; C 1.818 0.303 -0.969; C -2.013 -0.890 -0.796; C -1.915 0.463 -1.263; C -1.983 -0.868 0.650; C -1.824 1.330 -0.109; C -1.898 0.512 1.086; H 4.227 1.257 1.796; H 4.277 -0.092 0.628; H 4.106 -0.420 2.375; H 2.510 -2.587 2.079; H 0.901 -2.971 1.420; H 1.053 -1.893 2.826; H 2.911 2.968 0.161; H 1.338 3.069 -0.665; H 1.412 3.074 1.111; H 2.842 -2.641 -1.443; H 1.385 -2.142 -2.339; H 1.233 -3.131 -0.868; H 3.091 0.805 -2.633; H 1.585 1.746 -2.552; H 1.544 0.054 -3.097; H -3.219 -2.333 -1.855; H -1.722 -2.995 -1.165; H -1.654 -1.983 -2.622; H -2.972 1.091 -3.037; H -1.500 0.147 -3.357; H -1.372 1.838 -2.834; H -3.223 -2.213 1.786; H -1.622 -1.913 2.500; H -1.776 -2.972 1.084; H -2.829 3.234 -0.094; H -1.329 3.209 -1.049; H -1.250 3.233 0.724; H -3.081 1.178 2.769; H -1.486 1.957 2.633; H -1.607 0.284 3.211; H 1.825 0.679 2.348"}}}, "run_times": ["r²SCAN single point on a molecule, to choose its spin, in VASP (52 atoms): 74 s on 16 vCPUs (AMD EPYC).", "rev-vdW-DF2 relaxation of a crystal and its cell in VASP (416 atoms): 8,758 s on 32 vCPUs (Intel Xeon).", "single points on a crystal, up to r²SCAN+rVV10, in VASP (416 atoms): 1,826 s on 32 vCPUs (AMD EPYC).", "single points on a crystal, up to PBE0, in VASP (416 atoms): 10,524 s on 32 vCPUs (AMD EPYC).", "rev-vdW-DF2 single point on a molecule in its crystal's shape, in VASP (52 atoms): 165 s on 16 vCPUs (Intel Xeon).", "a search of a molecule's shapes, with the learned potential OrbMol-v2 (52 atoms): 115 s on 8 vCPUs (Intel Xeon).", "rev-vdW-DF2 relaxation of a molecule in VASP, 3 runs (52 atoms): 811 to 1,088 s each on 16 vCPUs (AMD EPYC).", "single points on a molecule, up to r²SCAN+rVV10, in VASP (52 atoms): 395 s on 16 vCPUs (AMD EPYC).", "single points on a molecule, up to PBE0, in VASP (52 atoms): 237 s on 16 vCPUs (AMD EPYC)."]}